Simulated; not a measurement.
{"formula": "GdNiIn2", "space_group": "Cmcm", "property": "surface energy and work function", "of": {"face": "(0 0 1)", "termination": "In, with GdNi at 1.47 Å beneath it as cut"}, "method": {"name": "r²SCAN on a slab", "program": "dft", "known_error": "In our r²SCAN tests on four faces of Fe and Ni, work functions were 0.25 to 1.0 eV too low, and Fe's mean surface energy matched measurement; other magnets' are untested."}, "notes": ["The slab was started in the crystal's magnetic order, and no other was tried at the face.", "The surface stress is rough: in our test on one face of a metal, it went from 0.8 to 1.9 N/m with the mesh and the thickness.", "The moments are sizes, for each element's outermost atoms, however deep those lie. Each is within a sphere whose radius is about 0.4 of its atom's shortest bond, so a change in that bond at the face changes the value by that alone.", "The slab is bare and stoichiometric. A learned potential (PET-OMat, with Tb for Gd) chose its cut and starting positions, from which r²SCAN relaxed it. A reconstruction may have been missed, and no other thickness was tried.", "The remaining notes are on the crystal's structure and ground state.", "r²SCAN can choose the wrong magnetic order in a metal."], "values": {"surface_energy_J_per_m2": 1.35, "work_function_eV": 4.17, "tensile_surface_stress_averaged_over_directions_N_per_m": 1.9, "outer_atoms_move_out_from_slab_middle_A": {"In": -0.06}, "moment_within_spheres_of_topmost_atoms_μB": {"Gd": 7.18}, "their_moment_within_spheres_in_the_crystal_μB": {"Gd": 7.14}}, "structure": {"cell": {"a": 4.352, "b": 10.448, "c": 7.348}, "sites": [["Gd", "4c", 0, 0.0662, 0.25], ["Ni", "4c", 0, 0.7873, 0.25], ["In", "8f", 0, 0.3543, 0.0504]], "relaxed_in": "r²SCAN", "starting_structure": "a calculated one from the Open Quantum Materials Database", "slab": {"atoms": 16, "thickness_A": 14.7, "surface_cell": {"a": 4.35, "b": 5.66, "gamma": 67.4}}}, "ground_state": {"method": "r²SCAN", "program": "dft", "energy_above_hull_meV_per_atom": 0, "magnetic_order": "ferromagnetic"}, "notes_on_the_results": {"notes": ["The cut breaks 17.6 Gd–In (3.21 Å), 13.2 In–In (3.13 to 3.17 Å) and 8.8 Ni–In (2.66 Å) bonds per nm², for the two new faces together."]}, "run_times": {"this_property": ["The learned potential PET-OMat, first guess at the structure, which DFT may not use (8 atoms): 8 s on 4 vCPUs (AMD EPYC).", "The learned potential PET-OMat, screening and relaxations of candidate slabs, 3 runs (at most 96 atoms): from 30 s (1 face) to 2.6 min (14 faces) on 16 vCPUs (AMD EPYC), summing to 3.6 min.", "r²SCAN relaxation in a fixed cell, 3 runs (spin-polarised, cell with vacuum): from 35 s (16 atoms, 45 k-points, 4 steps) to 66 s (40 atoms, 20 k-points, 5 steps) on 16 vCPUs (AMD EPYC), summing to 2.5 min.", "r²SCAN single point, 6 runs (spin-polarised): from 34 s (8 atoms, 1,521 k-points) to 2.5 min (40 atoms, 48 k-points, cell with vacuum) on 16 vCPUs (AMD EPYC), summing to 6.6 min.", "Together these used 3.4 vCPU-hours.", "These runs were for 3 cuts of its faces together."]}}